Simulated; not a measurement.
{"formula": "FeC6O2N6H8", "space_group": "C2/m", "property": "orbital make-up of the electronic states", "method": {"name": "r²SCAN+rVV10, with Löwdin's projections of the states", "program": "our DFT code", "known_error": "In our tests on 61 crystals, our DFT code and VASP agreed within 0.05 eV on a centre and 1 point on a share nine times in ten, but another choice of orbitals often changes a share by 10 to 60% of itself, and typically moves a centre by 0.1 eV, or by 0.3 for an early metal's d and 0.7 for a metal's p."}, "notes": ["Our DFT code projects the states on free atoms' orbitals, made orthogonal by Löwdin's method, and our own script averages over energy, so counts and shares are approximate.", "A shell's centre is the mean energy of the middle 80% of its filled states, over all its element's atoms, and its marks are the means around their 10% and 90% points. Its count includes its share of the bonds, so a formally empty shell has one too.", "What a shell has below the lowest energy that is counted, as in the 2s bands of N, O and F, is left out, so its count can be short.", "Energies are from the valence-band top, and states are counted down to −12 eV. A shell may have gaps between its marks, so its centre is a mean and needn't be a level. Weight in a distant band can pull a mark far out, and the centre too.", "The shares of the highest filled and the lowest empty state are means over any states that are degenerate with them. Those within 0.3 eV can differ, since a flatter band nearby can outweigh that state.", "The rest of the states lies in shells that aren't named, such as most elements' outer s, or in no orbital, as between the atoms. Most metals' empty p shells aren't projected on, so their neighbours' counts and shares take in part of that weight.", "The remaining notes are on the crystal's structure and ground state.", "Without a U, the gap in r²SCAN+rVV10 of a compound with moments on an open d shell can be several times too narrow.", "r²SCAN+rVV10 can choose the wrong magnetic order, or give one to a crystal that really has none."], "values": {"filled_shells": {"Fe 3d": {"electrons_per_atom": 6.1, "centre_eV": -3.11, "lower_mark_eV": -6.9, "upper_mark_eV": -0.4}, "C 2p": {"electrons_per_atom": 2.2, "centre_eV": -6.61, "lower_mark_eV": -8.6, "upper_mark_eV": -4.3}, "O 2p": {"electrons_per_atom": 4.5, "centre_eV": -6.29, "lower_mark_eV": -9.9, "upper_mark_eV": -3.0}, "N 2p": {"electrons_per_atom": 3.5, "centre_eV": -5.56, "lower_mark_eV": -8.1, "upper_mark_eV": -2.7}, "H 1s": {"electrons_per_atom": 0.5, "centre_eV": -6.75, "lower_mark_eV": -9.9, "upper_mark_eV": -3.6}}, "shares_within_0.3_eV_of_the_valence_band_top_percent": {"Fe 3d": 86, "C 2p": 10, "N 2p": 2, "the rest": 2}, "shares_within_0.3_eV_of_the_conduction_band_bottom_percent": {"Fe 3d": 85, "C 2p": 8, "N 2p": 4, "H 1s": 1, "the rest": 2}, "shares_of_the_highest_filled_state_percent": {"Fe 3d": 86, "C 2p": 10, "N 2p": 2, "the rest": 2}, "shares_of_the_lowest_empty_state_percent": {"Fe 3d": 84, "C 2p": 9, "N 2p": 5, "H 1s": 1, "the rest": 2}}, "structure": {"cell": {"a": 11.922, "b": 7.385, "c": 6.346, "beta": 120}, "sites": [["Fe", "2a", 0, 0, 0], ["C", "4i", 0.2325, 0, 0.8823], ["C", "8j", 0.0831, 0.3473, 0.353], ["O", "4i", 0.1869, 0, 0.0523], ["N", "4i", 0.3758, 0, 0.5308], ["N", "8j", 0.0518, 0.2045, 0.264], ["H", "4i", 0.148, 0, 0.7003], ["H", "4i", 0.259, 0, 0.2216], ["H", "8j", 0.2097, 0.3786, 0.0936]], "relaxed_in": "r²SCAN+rVV10", "starting_structure": "a measured one from the Crystallography Open Database"}, "ground_state": {"method": "r²SCAN+rVV10", "program": "our DFT code", "energy_above_hull_meV_per_atom": 306, "magnetic_order": "antiferromagnetic"}, "run_times": {"this_property": ["Our DFT code, r²SCAN+rVV10 single point with density of states (46 atoms, 48 k-points, 384-point k-mesh for the density of states, spin-polarised): 2.2 min on 16 vCPUs (AMD EPYC)."]}}